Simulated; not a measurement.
{"formula": "LuNiSb", "space_group": "F-43m", "property": "lattice thermal conductivity", "of": {"temperature_K": 600}, "method": {"name": "the phonons' Boltzmann equation with three-phonon, four-phonon and isotope scattering, and wave-like tunnelling between branches, on forces from r²SCAN", "program": "The DFT code, phono3py 4.13 and FourPhonon 1.3, with our own scripts for the force constants", "known_error": "In our test of r²SCAN near 300 K on 44 crystals that are bonded in three dimensions, it lay typically 13% above single crystals' measured values and 50% above polycrystals', and one in ten was off by a factor of 2."}, "notes": ["The conductivity is a mean over directions, for the perfect lattice as it is at 0 K, whether or not that survives to this temperature.", "The force constants were fitted to the forces in 78 randomly displaced supercells, with Born charges found by perturbation theory with r²SCAN.", "The strongest bonds set the cubic forces' share, which says little of a loosely held atom.", "The carriers' medians are weighted by the heat that each mode carries, and that of the free path needn't be the product of the other two. These medians follow whichever modes still carry the heat, so more scattering can raise them.", "Branches are counted from the lowest at each wavevector.", "The phonons' mesh has 4,913 wavevectors, and a listed mode's share of the heat is that of all its equivalent wavevectors together. The modes nearest Γ also stand for the longer waves that the mesh misses, so their shares, and those of the lowest frequencies, depend on the mesh.", "Tunnelling between branches is in the conductivity, and is left out of the shares of the heat and of the medians.", "The grains' walls are taken to scatter every phonon.", "Wavevectors q are in the reciprocal axes of the conventional cell.", "The values leave out spin–orbit coupling."], "caution": "The crystal's structure or ground state is in some doubt; see the notes after the results.", "structure": {"cell": {"a": 6.225}, "sites": [["Lu", "4a", 0, 0, 0], ["Ni", "4c", 0.25, 0.25, 0.25], ["Sb", "4b", 0.5, 0.5, 0.5]], "relaxed_in": "r²SCAN", "starting_structure": "a measured one from the Crystallography Open Database"}, "values": {"conductivity_W_per_m_K": 5.3, "isotopically_pure_conductivity_W_per_m_K": 5.4, "conductivity_in_100_nm_grains_W_per_m_K": 3.8, "frequency_below_which_heat_is_carried_in_100_nm_grains_cm-1": {"50%": 75, "90%": 149}, "percent_of_heat_by_the_lowest_three_branches_in_100_nm_grains": 80, "lattice_thermal_diffusivity_mm2_per_s": 2.6, "isochoric_heat_capacity_MJ_per_m3_K": 2.04, "heat_carriers": {"median_free_path_nm": 25, "median_speed_km_per_s": 2.4, "median_lifetime_ps": 9.5, "percent_of_heat_capacity_that_carries_half_the_heat": 2.4}, "frequency_below_which_heat_is_carried_cm-1": {"50%": 62, "90%": 145}, "percent_of_heat_by_frequency_cm-1": {"0 to 20": 7, "20 to 40": 21, "40 to 60": 18, "60 to 80": 20, "80 to 100": 13, "100 to 120": 5, "120 to 140": 3, "140 to 160": 11, "over 160": 3}, "percent_of_heat_by_branch": {"1": 25, "2": 26, "3": 33, "4": 6, "5": 5, "6": 3, "7 to 9": 1}, "modes_that_carry_the_most_heat": [{"branch": 3, "at": "q = (1/17, 1/17, 1/17)", "equivalent_wavevectors": 8, "frequency_cm-1": 24, "speed_km_per_s": 4.3, "lifetime_ps": 89, "percent_of_heat": 6.5}, {"branch": 3, "at": "q = (3/17, 1/17, 1/17)", "equivalent_wavevectors": 24, "frequency_cm-1": 47, "speed_km_per_s": 4.3, "lifetime_ps": 15, "percent_of_heat": 2.3}, {"branch": 3, "at": "q = (3/17, 3/17, 1/17)", "equivalent_wavevectors": 24, "frequency_cm-1": 59, "speed_km_per_s": 4.0, "lifetime_ps": 17, "percent_of_heat": 2.1}, {"branch": 2, "at": "q = (2/17, 0, 0)", "equivalent_wavevectors": 6, "frequency_cm-1": 16, "speed_km_per_s": 2.4, "lifetime_ps": 120, "percent_of_heat": 1.9}, {"branch": 1, "at": "q = (2/17, 0, 0)", "equivalent_wavevectors": 6, "frequency_cm-1": 16, "speed_km_per_s": 2.4, "lifetime_ps": 120, "percent_of_heat": 1.9}, {"branch": 3, "at": "q = (2/17, 2/17, 0)", "equivalent_wavevectors": 12, "frequency_cm-1": 39, "speed_km_per_s": 4.3, "lifetime_ps": 22, "percent_of_heat": 1.8}, {"branch": 3, "at": "q = (4/17, 2/17, 0)", "equivalent_wavevectors": 24, "frequency_cm-1": 62, "speed_km_per_s": 4.1, "lifetime_ps": 14, "percent_of_heat": 1.7}, {"branch": 3, "at": "q = (2/17, 0, 0)", "equivalent_wavevectors": 6, "frequency_cm-1": 29, "speed_km_per_s": 4.6, "lifetime_ps": 30, "percent_of_heat": 1.7}], "heat_capacity_weighted_anharmonic_linewidth_percent_of_frequency": 1.9, "cubic_forces_at_classical_thermal_displacements_percent_of_harmonic": 19, "four_phonon_percent_of_heat_carrying_phonons_scattering": 10, "tunnelling_percent_of_conductivity": 1}, "ground_state": {"method": "r²SCAN", "program": "dft", "energy_above_hull_meV_per_atom": 0, "magnetic_order": "none"}, "notes_on_the_results": {"notes": ["The conductivity would be 14% higher without four-phonon scattering, and 2% lower in the relaxation-time approximation.", "Our own correction for the longest sound waves, which phono3py's mesh samples poorly, gives 8% of the conductivity.", "By the fitted force constants, the lowest optical mode at Γ is 160 cm⁻¹, with 55% of its kinetic energy on Sb and 44% on Lu; and the lowest mode of the waves that double the cell, at X, is 85 cm⁻¹, moving the atoms mostly along the wavevector, with 69% of its kinetic energy on Lu and 31% on Sb. A mode can be low because its atoms are heavy, so these shares needn't show which atom is held most loosely.", "A separate calculation of its harmonic spectrum, by frozen waves, found no imaginary mode at its own wavevectors.", "The remaining notes are on the crystal's structure and ground state.", "Without spin–orbit coupling, a narrow gap in r²SCAN of a compound of Sb, Te, Hg or Tl can be too wide as well as too narrow."]}, "run_times": {"this_property": ["Drawing of randomly displaced supercells: 1 s on 4 vCPUs (AMD EPYC).", "r²SCAN single point, 82 runs: from 12 s (18 atoms, 48 k-points) to 67 s (30 atoms, 80 k-points) on 16 vCPUs (AMD EPYC), summing to 39 min.", "r²SCAN DFPT permittivity and Born charges with their ground state (3 atoms, 7×7×7 k-mesh, 10×10×10 k-mesh for the density and further k-points of its own for the field's response): 25 s on 4 vCPUs (AMD EPYC).", "phono3py and FourPhonon, phonon Boltzmann transport with three-phonon scattering and randomly sampled four-phonon processes, after a fit of force constants to given forces (3 atoms, 4,913 three-phonon q-points): 74 s on 16 vCPUs (Intel Xeon).", "Together these used 11 vCPU-hours."]}}